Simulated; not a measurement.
{"formula": "SrNiF6", "space_group": "R-3", "property": "band gap under pressure", "method": {"name": "r²SCAN+U (U = 2.4 eV on Ni), from cells of slightly less and more volume with the shape and atoms relaxed, at 0 K", "program": "our DFT code", "known_error": "In our tests of r²SCAN on nine mostly stiff crystals without moments, the gap's dE/d ln V was on average 1.0 eV from the measured one and its dE/dP 7 meV per GPa, though a soft crystal's error per GPa can be many times that."}, "notes": ["The remaining notes are on the crystal's structure and ground state.", "In a compound of low-spin Fe, Co or Ni without moments, the gap in r²SCAN+U can be too wide as well as too narrow."], "caution": "Some of these results are doubtful; see the notes after them.", "structure": {"cell": {"a": 5.109, "c": 14.239}, "sites": [["Sr", "3a", 0, 0, 0], ["Ni", "3b", 0, 0, 0.5], ["F", "18f", -0.0615, 0.2464, 0.5724]], "relaxed_in": "r²SCAN+U (U = 2.4 eV on Ni)", "starting_structure": "a guess, made by putting other elements into a structure that a learned potential had relaxed, and scaling its cell"}, "values": {"gap_slope_with_pressure_meV_per_GPa": -3.6, "gap_slope_with_log_volume_eV": 0.11, "least_direct_gap_slope_with_log_volume_eV": 0.1, "hydrostatic_bulk_modulus_GPa": 29.5}, "ground_state": {"method": "r²SCAN+U", "program": "our DFT code", "energy_above_hull_meV_per_atom": 35, "band_gap_eV": 2.78, "magnetic_order": "none"}, "repeats": [{"of": "a calculation under pressure", "report": ["This is VASP's calculation of the response to pressure, in r²SCAN+U, after the crystal was relaxed again.", "Under pressure: with 2% less and more volume (steps of 0.02 in ln V), and the shape and atoms relaxed, the pressure changes by +0.68 and −0.52 GPa, which is a bulk modulus of 29.9 GPa.", "The r²SCAN+U gap changes by −1 meV when squeezed and by +1 meV when stretched, so dE/d ln V is 0.06 eV and dE/dP is −2.0 meV per GPa.", "The least direct gap changes by −1 meV when squeezed and by +2 meV when stretched, so its dE/d ln V is 0.09 eV and its dE/dP is −2.9 meV per GPa.", "To allow for noise, this repeat takes a kink 1.5 times as large as a first run would. It may leave a strained cell's shape less fully relaxed, and doesn't refine its search for the band edges."], "run_times": {"this_calculation": ["The learned potential PET-OMat, finite-difference Hessian to precondition DFT's relaxation, 4 runs (8 atoms): 9 to 12 s each on 4 vCPUs (AMD EPYC), summing to 40 s."]}}], "notes_on_the_results": {"notes": ["With 2% less and more volume (steps of 0.02 in ln V), and the shape and atoms relaxed, the pressure changes by +0.64 and −0.54 GPa, which is a bulk modulus of 29.5 GPa. Each 1% of volume changes a by 0.37% and c by 0.26%.", "The r²SCAN+U gap changes by −3 meV when squeezed and by +1 meV when stretched, so dE/d ln V is 0.11 eV and dE/dP is −3.6 meV per GPa. The two sides differ, so that slope is rough.", "The least direct gap changes by −2 meV when squeezed and by +2 meV when stretched, so its dE/d ln V is 0.10 eV and its dE/dP is −3.5 meV per GPa.", "A slope of under 1 eV in the volume is within the method's error, so even its sign is unsure.", "The remaining notes are on the crystal's structure and ground state.", "The crystal's relaxation moved far from the starting structure.", "The crystal lies 35 meV per atom above another structure of this formula, a measured one (COD 1541846) in space group R-3m."]}, "run_times": {"this_property": ["Our DFT code, r²SCAN+U relaxation in a fixed cell, 7 runs (8 atoms, 432 k-points): from 5 s (2 steps) to 11 s (4 steps) on 16 vCPUs (Intel Xeon), summing to 63 s.", "Our DFT code, r²SCAN+U single point with band energies, 3 runs (8 atoms, 432 k-points): from 17 s (bands at 37 k-points) to 19 s (bands at 51 k-points) on 4 vCPUs (Intel Xeon), summing to 55 s.", "Together these used 20 vCPU-minutes."]}}